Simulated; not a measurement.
{"formula": "Y6CuSe3S2", "space_group": "C2/m", "property": "Bader charges", "method": {"name": "r²SCAN, with Bader's analysis of the density", "program": "our DFT code", "known_error": "In our tests on over 100 crystals, our DFT code's and VASP's mean charges of an element differed by 0.01 e in the median, and by about 0.3 e at most, in perchlorates, where our DFT code's match a calculation with all the electrons."}, "notes": ["A Bader charge is not an oxidation state: in a salt it's usually smaller, and in an alloy it also counts how the atoms share the space.", "Our own script averages the atoms' charges, and gives any maximum of the density on a bond between two like atoms of a non-metal or metalloid to those atoms.", "Electrons between the atoms, as in an electride, count as an atom's unless the density has a maximum there."], "structure": {"cell": {"a": 6.949, "b": 12.019, "c": 7.014, "beta": 109.26}, "sites": [["Y", "4i", 0.2485, 0, 0.7663], ["Y", "8j", 0.24, 0.1632, 0.2321], ["Cu", "2a", 0, 0, 0], ["Se", "2d", 0, 0.5, 0.5], ["Se", "4h", 0, 0.1712, 0.5], ["S", "4g", 0, 0.3343, 0]], "relaxed_in": "r²SCAN", "starting_structure": "a calculated one from the Alexandria database"}, "values": {"mean_charges_e": {"Y": 1.71, "Cu": -2.3, "Se": -1.55, "S": -1.66}, "mean_basin_volumes_Å3": {"Y": 16.0, "Cu": 30.7, "Se": 31.5, "S": 27.7}}, "ground_state": {"method": "r²SCAN", "program": "our DFT code", "energy_above_hull_meV_per_atom": 0, "magnetic_order": "none"}, "run_times": {"this_property": ["Our DFT code, r²SCAN single point with Bader charges (12 atoms, 288 k-points): 21 s on 16 vCPUs (AMD EPYC)."]}}